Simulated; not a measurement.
{"formula": "Pd3Ga2Al8", "space_group": "Cmmm", "property": "electric field gradients and quadrupole couplings", "method": {"name": "r²SCAN", "program": "our DFT code", "known_error": "In our tests on 74 crystals, 83 quadrupole couplings of various elements lay typically 10% from the measured ones, and within 25% four times in five, though small ones can be far off."}, "notes": ["The gradients are for atoms at rest. Vzz is the tensor's principal value of largest size. A coupling is the size of eQVzz/h, for the isotope's tabulated quadrupole moment Q (Stone, IAEA, INDC(NDS)-0833, 2021). A site's number counts its element's sites in the structure's order."], "caution": "Some of these results are doubtful; see the notes after them.", "values": {"sites": {"Pd1": {"Vzz_1e21_V_per_m2": 5.77, "asymmetry": 0.24, "isotope": "105Pd", "quadrupole_coupling_size_MHz": 92.1, "highest_NQR_line_MHz": 27.3}, "Pd2": {"Vzz_1e21_V_per_m2": -3.79, "asymmetry": 0.08, "isotope": "105Pd", "quadrupole_coupling_size_MHz": 60.5, "highest_NQR_line_MHz": 18.1}, "Ga": {"Vzz_1e21_V_per_m2": 0.83, "asymmetry": 0.29, "isotope": "69Ga", "quadrupole_coupling_size_MHz": 3.45, "highest_NQR_line_MHz": 1.75}, "Al1": {"Vzz_1e21_V_per_m2": 0.52, "asymmetry": 0.26, "Vzz_axis": "along a", "isotope": "27Al", "quadrupole_coupling_size_MHz": 1.85, "highest_NQR_line_MHz": 0.547}, "Al2": {"Vzz_1e21_V_per_m2": -1.84, "asymmetry": 0.5, "Vzz_axis": "along a", "isotope": "27Al", "quadrupole_coupling_size_MHz": 6.51, "highest_NQR_line_MHz": 1.87}, "Al3": {"Vzz_1e21_V_per_m2": 1.49, "asymmetry": 0.04, "Vzz_axis": "towards a neighbouring Ga", "isotope": "27Al", "quadrupole_coupling_size_MHz": 5.3, "highest_NQR_line_MHz": 1.59}}}, "structure": {"cell": {"a": 8.425, "b": 12.241, "c": 4.223}, "sites": [["Pd", "2a", 0, 0, 0], ["Pd", "4h", 0.2489, 0, 0.5], ["Ga", "4i", 0, 0.2548, 0], ["Al", "4j", 0, 0.1288, 0.5], ["Al", "4j", 0, 0.3832, 0.5], ["Al", "8p", 0.2443, 0.3777, 0]], "relaxed_in": "r²SCAN", "starting_structure": "a calculated one from the Alexandria database"}, "ground_state": {"method": "r²SCAN", "program": "our DFT code", "energy_above_hull_meV_per_atom": 88, "magnetic_order": "none"}, "notes_on_the_results": {"notes": ["By Löwdin's projections, Al1's p orbital along the axis of Vzz holds 0.69 electrons, and the two across it 0.70 each on average; Al2's p orbital along the axis of Vzz holds 0.77 electrons, and the two across it 0.62 each on average; Al3's p orbital along the axis of Vzz holds 0.61 electrons, and the two across it 0.72 each on average. These counts move charge from anions to cations, so they compare only between sites with like neighbours, and to about 0.03 electron. In our tests an imbalance of under 0.2 electron followed the gradient poorly.", "The gradient at Pd1 and Pd2 is what is left of large parts that cancel. In our repeats of gradients over 0.3 × 10²¹ V/m² that passed our other checks, our DFT code's and VASP's sizes differed by over a quarter at 3 of 36 sites of Pd and 12 of 55 of Pt.", "At Pd1, Pd2 and Ga, a coarser mesh of k-points may change the gradient by up to a quarter, or by 0.04 × 10²¹ V/m² where it is small."]}, "run_times": {"this_property": ["Our DFT code, r²SCAN single point with electric field gradients, 2 runs (13 atoms): 13 s (384 k-points) and 16 s (864 k-points) on 16 vCPUs (Intel Xeon).", "Our DFT code, r²SCAN single point (13 atoms, 384 k-points): 12 s on 16 vCPUs (AMD EPYC).", "Together these used 11 vCPU-minutes."]}}